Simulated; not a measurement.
{"material": "amorphous Sr₀.₈Zr₀.₂O₁.₂ on GaN", "family": "amorphous insulators on GaN and silicon carbide", "design": {"channel": "GaN", "host": "Sr", "guest": "Zr", "share": 0.2, "nitrogen": 0}, "what": "one periodic stack of amorphous Sr₀.₈Zr₀.₂O₁.₂ and GaN(0001), with two interfaces", "formula": "Ga120Sr40Zr10H18N120O69", "method": "Quenched from the melt with the learned potential PET-MAD, and partly relaxed in r²SCAN with the channel's inner planes held. The barriers use this stack's line-up, HSE06 edges for the channel, and dielectric-dependent PBE0 edges for the vibrating glass. The channel is two mirrored halves, whose backs are capped with hydrogen and face each other across a gap.", "check_against_measurements": {"summary": "Barriers for holes were compared with 18 photoemission values from three groups, mostly of simple oxides on GaN. A change of insulator within one group's values was 0.63 eV off, against 1.03 eV for predicting no change, but among the metal oxides alone it was hardly better than predicting no change. Barriers for electrons failed the same check (1.6 eV off, no better than no change), and oxynitrides, the interface's own dipole and the other properties are unchecked.", "properties": {"barrier for holes": {"bar": "missed, with an error in a change of 0.63 eV, where 0.5 was allowed and predicting no change gives 1.03", "least_change_taken_as_resolved": "0.65 eV"}}, "failed": {"barrier for electrons": "an error in a change of 1.63 eV, against a bar of 0.50 and 1.60 for predicting no change"}}, "known_limit": "Against 12 measured cases on GaN and SiC, ten of this method's conduction edges were within about 0.8 eV, as often high as low. MgO's was about 3 eV too low, and that of an oxide of Al and Ti 1.5 eV too high. So a change in the barrier for electrons between insulators was no better than predicting none.", "caveats": ["By our own rule, a cell is partly crystallised if its cations' strongest Bragg peak is over half a perfect crystal's. Glassy ones have 0.15 to 0.4 of it, and some lie between.", "The hybrid's gaps of these glasses can miss those of real films by about 2 eV either way. Silica's is 9.9 eV against a measured 8.9 (Afanas'ev and Stesmans, 2000), and MgO's barriers on GaN are 2.3 eV for holes and 0.1 for electrons, against a measured 1.2 and 2.8 (Supardan and colleagues, 2019)."], "quench_ps": 13.8, "partly_crystallised": false, "strongest_bragg_peak_of_the_cations": 0.258, "barriers_ev": {"electrons": 1.51, "holes": 0.129}, "r2scan_gap_at_one_k_point_ev": 1.467, "largest_force_left_ev_angstrom": 0.159, "structure_from_learned_potential": {"lattice_angstrom": [[9.567, 5.524, 0.0], [-9.567, 5.524, 0.0], [0.0, 0.0, 53.494]], "sites_fractional": [["Ga", 0.9927, 0.5, 0.5275], ["Ga", 0.1722, 0.8542, 0.5233], ["Ga", 0.0034, 0.0006, 0.5172], ["Ga", 0.17, 0.3358, 0.5262], ["Ga", 0.3285, 0.6709, 0.5266], ["Ga", 0.3189, 0.1454, 0.5254], ["Ga", 0.4998, 0.502, 0.5268], ["Ga", 0.6655, 0.8291, 0.524], ["Ga", 0.5056, 0.9995, 0.5153], ["Ga", 0.6525, 0.3219, 0.5268], ["Ga", 0.8385, 0.6722, 0.5254], ["Ga", 0.8403, 0.1673, 0.5264], ["N", 0.1624, 0.6744, 0.5148], ["N", 0.3429, 0.0021, 0.509], ["N", 0.168, 0.1692, 0.5116], ["N", 0.3339, 0.5062, 0.5139], ["N", 0.4989, 0.829, 0.5117], ["N", 0.4861, 0.3254, 0.5145], ["N", 0.668, 0.6642, 0.5127], ["N", 0.8334, 0.9986, 0.5123], ["N", 0.6737, 0.1678, 0.5125], ["N", 0.8232, 0.4946, 0.5142], ["N", 0.0003, 0.8335, 0.5102], ["N", 0.0024, 0.337, 0.5138], ["Ga", 0.1657, 0.6669, 0.4772], ["Ga", 0.3326, 0.0005, 0.4736], ["Ga", 0.1691, 0.1696, 0.4751], ["Ga", 0.334, 0.5009, 0.477], ["Ga", 0.4991, 0.8296, 0.4749], ["Ga", 0.4983, 0.3328, 0.4773], ["Ga", 0.6668, 0.6651, 0.4764], ["Ga", 0.8316, 0.0001, 0.4754], ["Ga", 0.6707, 0.1705, 0.4754], ["Ga", 0.8322, 0.4992, 0.4773], ["Ga", 0.9991, 0.8311, 0.4743], ["Ga", 0.001, 0.3346, 0.4771], ["N", 0.0, 0.5, 0.464], ["N", 0.1667, 0.8333, 0.464], ["N", 0.0, 0.0, 0.464], ["N", 0.1667, 0.3333, 0.464], ["N", 0.3333, 0.6667, 0.464], ["N", 0.3333, 0.1667, 0.464], ["N", 0.5, 0.5, 0.464], ["N", 0.6667, 0.8333, 0.464], ["N", 0.5, 0.0, 0.464], ["N", 0.6667, 0.3333, 0.464], ["N", 0.8333, 0.6667, 0.464], ["N", 0.8333, 0.1667, 0.464], ["Ga", 0.0, 0.5, 0.4274], ["Ga", 0.1667, 0.8333, 0.4274], ["Ga", 0.0, 0.0, 0.4274], ["Ga", 0.1667, 0.3333, 0.4274], ["Ga", 0.3333, 0.6667, 0.4274], ["Ga", 0.3333, 0.1667, 0.4274], ["Ga", 0.5, 0.5, 0.4274], ["Ga", 0.6667, 0.8333, 0.4274], ["Ga", 0.5, 0.0, 0.4274], ["Ga", 0.6667, 0.3333, 0.4274], ["Ga", 0.8333, 0.6667, 0.4274], ["Ga", 0.8333, 0.1667, 0.4274], ["N", 0.1667, 0.6667, 0.4154], ["N", 0.3333, 1.0, 0.4154], ["N", 0.1667, 0.1667, 0.4154], ["N", 0.3333, 0.5, 0.4154], ["N", 0.5, 0.8333, 0.4154], ["N", 0.5, 0.3333, 0.4154], ["N", 0.6667, 0.6667, 0.4154], ["N", 0.8333, 1.0, 0.4154], ["N", 0.6667, 0.1667, 0.4154], ["N", 0.8333, 0.5, 0.4154], ["N", 0.0, 0.8333, 0.4154], ["N", 1.0, 0.3333, 0.4154], ["Ga", 0.1667, 0.6667, 0.3788], ["Ga", 0.3333, 1.0, 0.3788], ["Ga", 0.1667, 0.1667, 0.3788], ["Ga", 0.3333, 0.5, 0.3788], ["Ga", 0.5, 0.8333, 0.3788], ["Ga", 0.5, 0.3333, 0.3788], ["Ga", 0.6667, 0.6667, 0.3788], ["Ga", 0.8333, 1.0, 0.3788], ["Ga", 0.6667, 0.1667, 0.3788], ["Ga", 0.8333, 0.5, 0.3788], ["Ga", 0.0, 0.8333, 0.3788], ["Ga", 1.0, 0.3333, 0.3788], ["N", 0.0, 0.5, 0.3669], ["N", 0.1667, 0.8333, 0.3669], ["N", 0.0, 0.0, 0.3669], ["N", 0.1667, 0.3333, 0.3669], ["N", 0.3333, 0.6667, 0.3669], ["N", 0.3333, 0.1667, 0.3669], ["N", 0.5, 0.5, 0.3669], ["N", 0.6667, 0.8333, 0.3669], ["N", 0.5, 0.0, 0.3669], ["N", 0.6667, 0.3333, 0.3669], ["N", 0.8333, 0.6667, 0.3669], ["N", 0.8333, 0.1667, 0.3669], ["Ga", 0.0, 0.5, 0.3303], ["Ga", 0.1667, 0.8333, 0.3303], ["Ga", 0.0, 0.0, 0.3303], ["Ga", 0.1667, 0.3333, 0.3303], ["Ga", 0.3333, 0.6667, 0.3303], ["Ga", 0.3333, 0.1667, 0.3303], ["Ga", 0.5, 0.5, 0.3303], ["Ga", 0.6667, 0.8333, 0.3303], ["Ga", 0.5, 0.0, 0.3303], ["Ga", 0.6667, 0.3333, 0.3303], ["Ga", 0.8333, 0.6667, 0.3303], ["Ga", 0.8333, 0.1667, 0.3303], ["N", 0.1667, 0.6667, 0.3183], ["N", 0.3333, 1.0, 0.3183], ["N", 0.1667, 0.1667, 0.3183], ["N", 0.3333, 0.5, 0.3183], ["N", 0.5, 0.8333, 0.3183], ["N", 0.5, 0.3333, 0.3183], ["N", 0.6667, 0.6667, 0.3183], ["N", 0.8333, 1.0, 0.3183], ["N", 0.6667, 0.1667, 0.3183], ["N", 0.8333, 0.5, 0.3183], ["N", 0.0, 0.8333, 0.3183], ["N", 1.0, 0.3333, 0.3183], ["H", 0.3333, 1.0, 0.2993], ["H", 0.1667, 0.1667, 0.2993], ["H", 0.3333, 0.5, 0.2993], ["H", 0.5, 0.8333, 0.2993], ["H", 0.6667, 0.6667, 0.2993], ["H", 0.6667, 0.1667, 0.2993], ["H", 0.8333, 0.5, 0.2993], ["H", 0.0, 0.8333, 0.2993], ["H", 1.0, 0.3333, 0.2993], ["Ga", 0.9974, 0.5065, 0.0106], ["Ga", 0.1618, 0.8484, 0.001], ["Ga", 0.0126, 0.0014, 0.0013], ["Ga", 0.1483, 0.3234, 0.9996], ["Ga", 0.3248, 0.6569, 0.9962], ["Ga", 0.3257, 0.1556, 0.0019], ["Ga", 0.4945, 0.4941, 0.9944], ["Ga", 0.6711, 0.8358, 0.9978], ["Ga", 0.5, 0.0015, 0.9991], ["Ga", 0.6777, 0.3317, 0.9959], ["Ga", 0.84, 0.6677, 0.9999], ["Ga", 0.8531, 0.1725, 0.0], ["N", 0.1669, 0.6769, 0.0106], ["N", 0.3349, 0.9985, 0.0138], ["N", 0.1697, 0.1726, 0.0131], ["N", 0.3254, 0.4908, 0.0095], ["N", 0.4969, 0.8279, 0.0096], ["N", 0.501, 0.3273, 0.0082], ["N", 0.6643, 0.6625, 0.0094], ["N", 0.8403, 0.9992, 0.0114], ["N", 0.6765, 0.1648, 0.0103], ["N", 0.8263, 0.4981, 0.0135], ["N", 0.995, 0.832, 0.0147], ["N", 0.0008, 0.3423, 0.0151], ["Ga", 0.1716, 0.6719, 0.049], ["Ga", 0.3343, 0.0002, 0.0495], ["Ga", 0.1671, 0.1676, 0.0494], ["Ga", 0.3331, 0.4987, 0.0469], ["Ga", 0.5, 0.8326, 0.047], ["Ga", 0.501, 0.3339, 0.0468], ["Ga", 0.6656, 0.666, 0.0469], ["Ga", 0.8334, 0.9988, 0.0482], ["Ga", 0.6682, 0.167, 0.0474], ["Ga", 0.8284, 0.4995, 0.0498], ["Ga", 0.999, 0.8328, 0.0499], ["Ga", 0.0001, 0.3315, 0.0508], ["N", 0.0, 0.5, 0.0605], ["N", 0.1667, 0.8333, 0.0605], ["N", 0.0, 0.0, 0.0605], ["N", 0.1667, 0.3333, 0.0605], ["N", 0.3333, 0.6667, 0.0605], ["N", 0.3333, 0.1667, 0.0605], ["N", 0.5, 0.5, 0.0605], ["N", 0.6667, 0.8333, 0.0605], ["N", 0.5, 0.0, 0.0605], ["N", 0.6667, 0.3333, 0.0605], ["N", 0.8333, 0.6667, 0.0605], ["N", 0.8333, 0.1667, 0.0605], ["Ga", 0.0, 0.5, 0.0971], ["Ga", 0.1667, 0.8333, 0.0971], ["Ga", 0.0, 0.0, 0.0971], ["Ga", 0.1667, 0.3333, 0.0971], ["Ga", 0.3333, 0.6667, 0.0971], ["Ga", 0.3333, 0.1667, 0.0971], ["Ga", 0.5, 0.5, 0.0971], ["Ga", 0.6667, 0.8333, 0.0971], ["Ga", 0.5, 0.0, 0.0971], ["Ga", 0.6667, 0.3333, 0.0971], ["Ga", 0.8333, 0.6667, 0.0971], ["Ga", 0.8333, 0.1667, 0.0971], ["N", 0.1667, 0.6667, 0.1091], ["N", 0.3333, 1.0, 0.1091], ["N", 0.1667, 0.1667, 0.1091], ["N", 0.3333, 0.5, 0.1091], ["N", 0.5, 0.8333, 0.1091], ["N", 0.5, 0.3333, 0.1091], ["N", 0.6667, 0.6667, 0.1091], ["N", 0.8333, 1.0, 0.1091], ["N", 0.6667, 0.1667, 0.1091], ["N", 0.8333, 0.5, 0.1091], ["N", 0.0, 0.8333, 0.1091], ["N", 1.0, 0.3333, 0.1091], ["Ga", 0.1667, 0.6667, 0.1457], ["Ga", 0.3333, 1.0, 0.1457], ["Ga", 0.1667, 0.1667, 0.1457], ["Ga", 0.3333, 0.5, 0.1457], ["Ga", 0.5, 0.8333, 0.1457], ["Ga", 0.5, 0.3333, 0.1457], ["Ga", 0.6667, 0.6667, 0.1457], ["Ga", 0.8333, 1.0, 0.1457], ["Ga", 0.6667, 0.1667, 0.1457], ["Ga", 0.8333, 0.5, 0.1457], ["Ga", 0.0, 0.8333, 0.1457], ["Ga", 1.0, 0.3333, 0.1457], ["N", 0.0, 0.5, 0.1576], ["N", 0.1667, 0.8333, 0.1576], ["N", 0.0, 0.0, 0.1576], ["N", 0.1667, 0.3333, 0.1576], ["N", 0.3333, 0.6667, 0.1576], ["N", 0.3333, 0.1667, 0.1576], ["N", 0.5, 0.5, 0.1576], ["N", 0.6667, 0.8333, 0.1576], ["N", 0.5, 0.0, 0.1576], ["N", 0.6667, 0.3333, 0.1576], ["N", 0.8333, 0.6667, 0.1576], ["N", 0.8333, 0.1667, 0.1576], ["Ga", 0.0, 0.5, 0.1942], ["Ga", 0.1667, 0.8333, 0.1942], ["Ga", 0.0, 0.0, 0.1942], ["Ga", 0.1667, 0.3333, 0.1942], ["Ga", 0.3333, 0.6667, 0.1942], ["Ga", 0.3333, 0.1667, 0.1942], ["Ga", 0.5, 0.5, 0.1942], ["Ga", 0.6667, 0.8333, 0.1942], ["Ga", 0.5, 0.0, 0.1942], ["Ga", 0.6667, 0.3333, 0.1942], ["Ga", 0.8333, 0.6667, 0.1942], ["Ga", 0.8333, 0.1667, 0.1942], ["N", 0.1667, 0.6667, 0.2062], ["N", 0.3333, 1.0, 0.2062], ["N", 0.1667, 0.1667, 0.2062], ["N", 0.3333, 0.5, 0.2062], ["N", 0.5, 0.8333, 0.2062], ["N", 0.5, 0.3333, 0.2062], ["N", 0.6667, 0.6667, 0.2062], ["N", 0.8333, 1.0, 0.2062], ["N", 0.6667, 0.1667, 0.2062], ["N", 0.8333, 0.5, 0.2062], ["N", 0.0, 0.8333, 0.2062], ["N", 1.0, 0.3333, 0.2062], ["H", 0.3333, 1.0, 0.2252], ["H", 0.1667, 0.1667, 0.2252], ["H", 0.3333, 0.5, 0.2252], ["H", 0.5, 0.8333, 0.2252], ["H", 0.6667, 0.6667, 0.2252], ["H", 0.6667, 0.1667, 0.2252], ["H", 0.8333, 0.5, 0.2252], ["H", 0.0, 0.8333, 0.2252], ["H", 1.0, 0.3333, 0.2252], ["O", 0.6064, 0.2725, 0.5596], ["O", 0.8373, 0.1433, 0.56], ["Zr", 0.9104, 0.0767, 0.8385], ["Sr", 0.035, 0.9633, 0.7937], ["O", 0.4613, 0.621, 0.811], ["Sr", 0.3684, 0.0919, 0.8029], ["O", 0.2728, 0.0963, 0.9217], ["O", 0.1102, 0.1269, 0.8311], ["Sr", 0.2111, 0.6972, 0.8995], ["O", 0.3748, 0.2553, 0.718], ["O", 0.1883, 0.6387, 0.8551], ["O", 0.4544, 0.717, 0.9039], ["Sr", 0.2346, 0.3348, 0.7419], ["O", 0.4635, 0.8771, 0.8521], ["Sr", 0.0118, 0.3284, 0.5841], ["Zr", 0.4981, 0.9545, 0.7505], ["Sr", 0.0162, 0.5409, 0.9523], ["O", 0.6947, 0.0948, 0.7423], ["Sr", 0.7264, 0.6818, 0.9456], ["O", 0.1203, 0.1638, 0.6645], ["Sr", 0.6178, 0.07, 0.5782], ["O", 0.6755, 0.1839, 0.6182], ["O", 0.9611, 0.0804, 0.8774], ["O", 0.6526, 0.8323, 0.5576], ["O", 0.759, 0.8728, 0.8456], ["O", 0.497, 0.5014, 0.9603], ["O", 0.8578, 0.2234, 0.6707], ["Sr", 0.7916, 0.3824, 0.6491], ["O", 0.7997, 0.5776, 0.8508], ["O", 0.6977, 0.8651, 0.9637], ["O", 0.3874, 0.089, 0.8493], ["O", 0.4321, 0.8314, 0.7823], ["Zr", 0.09, 0.0591, 0.6311], ["Zr", 0.8565, 0.6462, 0.7576], ["Sr", 0.792, 0.9214, 0.7498], ["Sr", 0.6715, 0.6097, 0.8176], ["Sr", 0.4828, 0.8407, 0.9444], ["O", 0.7974, 0.7471, 0.7811], ["O", 0.789, 0.7086, 0.7268], ["O", 0.3876, 0.538, 0.6067], ["Sr", 0.3501, 0.3257, 0.587], ["O", 0.1585, 0.7804, 0.9356], ["Sr", 0.6469, 0.9499, 0.8822], ["O", 0.3023, 0.1718, 0.6256], ["O", 0.5032, 0.3535, 0.8113], ["Zr", 0.0117, 0.2112, 0.6885], ["Sr", 0.6338, 0.0938, 0.6959], ["Sr", 0.8086, 0.2946, 0.7731], ["O", 0.4623, 0.0165, 0.9669], ["Sr", 0.2251, 0.1462, 0.8759], ["Sr", 0.8653, 0.9078, 0.58], ["Sr", 0.9039, 0.8133, 0.8759], ["Zr", 0.4886, 0.687, 0.5809], ["O", 0.5392, 0.783, 0.7426], ["Sr", 0.6092, 0.9412, 0.8141], ["Sr", 0.3167, 0.4806, 0.9272], ["O", 0.993, 0.1242, 0.6093], ["O", 0.6635, 0.0597, 0.9205], ["Sr", 0.8674, 0.0684, 0.9376], ["Sr", 0.5434, 0.6735, 0.6407], ["O", 0.1441, 0.8622, 0.8758], ["Sr", 0.5012, 0.3047, 0.7624], ["Sr", 0.6324, 0.2768, 0.8387], ["O", 0.5088, 0.5664, 0.6815], ["Sr", 0.0969, 0.7309, 0.5808], ["Sr", 0.5522, 0.1861, 0.9367], ["Sr", 0.9877, 0.5895, 0.8307], ["O", 0.5183, 0.5266, 0.5612], ["O", 0.0578, 0.8794, 0.6125], ["O", 0.1801, 0.3137, 0.5594], ["Zr", 0.2789, 0.8769, 0.8494], ["O", 0.3837, 0.04, 0.76], ["O", 0.468, 0.4978, 0.7572], ["O", 0.3411, 0.7057, 0.5609], ["O", 0.9338, 0.8834, 0.9234], ["Zr", 0.4383, 0.641, 0.7735], ["O", 0.2086, 0.9915, 0.5492], ["Sr", 0.421, 0.6982, 0.7027], ["O", 0.8363, 0.2082, 0.8463], ["O", 0.2815, 0.622, 0.9632], ["Zr", 0.1236, 0.9332, 0.9384], ["O", 0.2358, 0.5284, 0.769], ["O", 0.5731, 0.8509, 0.6055], ["O", 0.6042, 0.885, 0.6715], ["O", 0.8896, 0.7213, 0.5582], ["O", 0.8622, 0.0447, 0.7994], ["O", 0.6156, 0.158, 0.7992], ["O", 0.737, 0.3517, 0.9637], ["O", 0.0856, 0.4659, 0.9165], ["Sr", 0.0366, 0.3376, 0.8792], ["Zr", 0.8779, 0.7147, 0.6312], ["Sr", 0.4578, 0.0919, 0.6384], ["Sr", 0.7597, 0.0327, 0.637], ["O", 0.9816, 0.5022, 0.5613], ["O", 0.5656, 0.2465, 0.6707], ["O", 0.0004, 0.215, 0.9745], ["O", 0.9084, 0.6883, 0.9681], ["O", 0.9329, 0.0527, 0.7123], ["Sr", 0.2835, 0.3446, 0.8094], ["Sr", 0.3656, 0.3138, 0.6751], ["Sr", 0.7431, 0.5012, 0.5798], ["O", 0.4046, 0.9132, 0.7165], ["O", 0.8977, 0.9042, 0.6474], ["O", 0.2244, 0.1775, 0.7757], ["O", 0.9267, 0.5502, 0.7864], ["O", 0.2745, 0.3907, 0.8789], ["O", 0.8022, 0.6123, 0.6633], ["Sr", 0.2343, 0.0039, 0.7274], ["O", 0.917, 0.5716, 0.6144], ["O", 0.1767, 0.8458, 0.8164], ["Sr", 0.6354, 0.4794, 0.7078], ["O", 0.7222, 0.6825, 0.6089], ["Sr", 0.1752, 0.7149, 0.7782], ["Sr", 0.7898, 0.8168, 0.6879], ["Sr", 0.398, 0.6217, 0.8588], ["O", 0.0562, 0.8038, 0.7537], ["O", 0.1602, 0.3839, 0.7022], ["O", 0.1522, 0.993, 0.9771], ["O", 0.7375, 0.4372, 0.7457]]}, "structure_after_r2scan": {"lattice_angstrom": [[9.567, 5.524, 0.0], [-9.567, 5.524, 0.0], [0.0, 0.0, 53.494]], "sites_fractional": [["Ga", 0.9952, 0.4988, 0.5274], ["Ga", 0.1725, 0.8543, 0.5234], ["Ga", 0.0042, 0.0008, 0.5188], ["Ga", 0.1727, 0.3361, 0.5264], ["Ga", 0.3299, 0.6722, 0.5267], ["Ga", 0.3196, 0.1455, 0.5255], ["Ga", 0.5013, 0.5035, 0.5267], ["Ga", 0.6678, 0.8304, 0.5242], ["Ga", 0.5061, 0.0001, 0.5157], ["Ga", 0.6529, 0.321, 0.5271], ["Ga", 0.8396, 0.6713, 0.5262], ["Ga", 0.8419, 0.1687, 0.5264], ["N", 0.1638, 0.6751, 0.5148], ["N", 0.3433, 0.0024, 0.5091], ["N", 0.1687, 0.1685, 0.5119], ["N", 0.3356, 0.5079, 0.5138], ["N", 0.4999, 0.8297, 0.5118], ["N", 0.4875, 0.3262, 0.5147], ["N", 0.6702, 0.6652, 0.5128], ["N", 0.835, 0.9996, 0.5124], ["N", 0.6743, 0.168, 0.5124], ["N", 0.8248, 0.4942, 0.5145], ["N", 0.0003, 0.8336, 0.5106], ["N", 0.0051, 0.3372, 0.5136], ["Ga", 0.1659, 0.6671, 0.4773], ["Ga", 0.3328, 0.0006, 0.4737], ["Ga", 0.1685, 0.1691, 0.4755], ["Ga", 0.334, 0.5011, 0.4771], ["Ga", 0.4992, 0.8297, 0.4751], ["Ga", 0.4982, 0.3328, 0.4774], ["Ga", 0.6674, 0.6654, 0.4766], ["Ga", 0.8324, 0.0003, 0.4757], ["Ga", 0.6708, 0.1705, 0.4755], ["Ga", 0.8322, 0.4992, 0.4775], ["Ga", 0.9989, 0.8315, 0.4748], ["Ga", 0.0015, 0.3347, 0.4771], ["N", 0.0, 0.5, 0.464], ["N", 0.1667, 0.8333, 0.464], ["N", 0.0, 0.0, 0.464], ["N", 0.1667, 0.3333, 0.464], ["N", 0.3333, 0.6667, 0.464], ["N", 0.3333, 0.1667, 0.464], ["N", 0.5, 0.5, 0.464], ["N", 0.6667, 0.8333, 0.464], ["N", 0.5, 0.0, 0.464], ["N", 0.6667, 0.3333, 0.464], ["N", 0.8333, 0.6667, 0.464], ["N", 0.8333, 0.1667, 0.464], ["Ga", 0.0, 0.5, 0.4274], ["Ga", 0.1667, 0.8333, 0.4274], ["Ga", 0.0, 0.0, 0.4274], ["Ga", 0.1667, 0.3333, 0.4274], ["Ga", 0.3333, 0.6667, 0.4274], ["Ga", 0.3333, 0.1667, 0.4274], ["Ga", 0.5, 0.5, 0.4274], ["Ga", 0.6667, 0.8333, 0.4274], ["Ga", 0.5, 0.0, 0.4274], ["Ga", 0.6667, 0.3333, 0.4274], ["Ga", 0.8333, 0.6667, 0.4274], ["Ga", 0.8333, 0.1667, 0.4274], ["N", 0.1667, 0.6667, 0.4154], ["N", 0.3333, 1.0, 0.4154], ["N", 0.1667, 0.1667, 0.4154], ["N", 0.3333, 0.5, 0.4154], ["N", 0.5, 0.8333, 0.4154], ["N", 0.5, 0.3333, 0.4154], ["N", 0.6667, 0.6667, 0.4154], ["N", 0.8333, 1.0, 0.4154], ["N", 0.6667, 0.1667, 0.4154], ["N", 0.8333, 0.5, 0.4154], ["N", 0.0, 0.8333, 0.4154], ["N", 1.0, 0.3333, 0.4154], ["Ga", 0.1667, 0.6667, 0.3788], ["Ga", 0.3333, 1.0, 0.3788], ["Ga", 0.1667, 0.1667, 0.3788], ["Ga", 0.3333, 0.5, 0.3788], ["Ga", 0.5, 0.8333, 0.3788], ["Ga", 0.5, 0.3333, 0.3788], ["Ga", 0.6667, 0.6667, 0.3788], ["Ga", 0.8333, 1.0, 0.3788], ["Ga", 0.6667, 0.1667, 0.3788], ["Ga", 0.8333, 0.5, 0.3788], ["Ga", 0.0, 0.8333, 0.3788], ["Ga", 1.0, 0.3333, 0.3788], ["N", 0.0, 0.5, 0.3669], ["N", 0.1667, 0.8333, 0.3669], ["N", 0.0, 0.0, 0.3669], ["N", 0.1667, 0.3333, 0.3669], ["N", 0.3333, 0.6667, 0.3669], ["N", 0.3333, 0.1667, 0.3669], ["N", 0.5, 0.5, 0.3669], ["N", 0.6667, 0.8333, 0.3669], ["N", 0.5, 0.0, 0.3669], ["N", 0.6667, 0.3333, 0.3669], ["N", 0.8333, 0.6667, 0.3669], ["N", 0.8333, 0.1667, 0.3669], ["Ga", 0.0, 0.5, 0.3303], ["Ga", 0.1667, 0.8333, 0.3303], ["Ga", 0.0, 0.0, 0.3303], ["Ga", 0.1667, 0.3333, 0.3303], ["Ga", 0.3333, 0.6667, 0.3303], ["Ga", 0.3333, 0.1667, 0.3303], ["Ga", 0.5, 0.5, 0.3303], ["Ga", 0.6667, 0.8333, 0.3303], ["Ga", 0.5, 0.0, 0.3303], ["Ga", 0.6667, 0.3333, 0.3303], ["Ga", 0.8333, 0.6667, 0.3303], ["Ga", 0.8333, 0.1667, 0.3303], ["N", 0.1667, 0.6667, 0.3183], ["N", 0.3333, 1.0, 0.3183], ["N", 0.1667, 0.1667, 0.3183], ["N", 0.3333, 0.5, 0.3183], ["N", 0.5, 0.8333, 0.3183], ["N", 0.5, 0.3333, 0.3183], ["N", 0.6667, 0.6667, 0.3183], ["N", 0.8333, 1.0, 0.3183], ["N", 0.6667, 0.1667, 0.3183], ["N", 0.8333, 0.5, 0.3183], ["N", 0.0, 0.8333, 0.3183], ["N", 1.0, 0.3333, 0.3183], ["H", 0.3333, 1.0, 0.2993], ["H", 0.1667, 0.1667, 0.2993], ["H", 0.3333, 0.5, 0.2993], ["H", 0.5, 0.8333, 0.2993], ["H", 0.6667, 0.6667, 0.2993], ["H", 0.6667, 0.1667, 0.2993], ["H", 0.8333, 0.5, 0.2993], ["H", 0.0, 0.8333, 0.2993], ["H", 1.0, 0.3333, 0.2993], ["Ga", 0.9966, 0.5058, 0.0104], ["Ga", 0.1626, 0.8493, 0.001], ["Ga", 0.0122, 0.0035, 0.0007], ["Ga", 0.148, 0.3232, 0.9993], ["Ga", 0.3249, 0.6572, 0.9969], ["Ga", 0.3235, 0.1542, 0.0011], ["Ga", 0.4952, 0.4947, 0.9948], ["Ga", 0.671, 0.8374, 0.9977], ["Ga", 0.4995, 0.0038, 0.9996], ["Ga", 0.677, 0.3318, 0.9961], ["Ga", 0.8386, 0.6691, 0.9997], ["Ga", 0.8525, 0.1719, 0.9993], ["N", 0.166, 0.6766, 0.011], ["N", 0.3335, 0.999, 0.0141], ["N", 0.1692, 0.1731, 0.0131], ["N", 0.3257, 0.4909, 0.0098], ["N", 0.4967, 0.8294, 0.0098], ["N", 0.4998, 0.3264, 0.0083], ["N", 0.664, 0.664, 0.0097], ["N", 0.8401, 0.9999, 0.0114], ["N", 0.6771, 0.1656, 0.0106], ["N", 0.8267, 0.4997, 0.0134], ["N", 0.9957, 0.8336, 0.0143], ["N", 0.0003, 0.3418, 0.0148], ["Ga", 0.1713, 0.6721, 0.0488], ["Ga", 0.334, 0.0003, 0.0495], ["Ga", 0.1672, 0.1676, 0.0491], ["Ga", 0.3329, 0.4982, 0.0468], ["Ga", 0.5001, 0.8329, 0.0469], ["Ga", 0.5004, 0.3333, 0.0465], ["Ga", 0.6655, 0.6662, 0.0468], ["Ga", 0.8336, 0.9989, 0.048], ["Ga", 0.6686, 0.1671, 0.0473], ["Ga", 0.8283, 0.4998, 0.0496], ["Ga", 0.999, 0.8331, 0.0495], ["Ga", 0.0001, 0.3314, 0.0504], ["N", 0.0, 0.5, 0.0605], ["N", 0.1667, 0.8333, 0.0605], ["N", 0.0, 0.0, 0.0605], ["N", 0.1667, 0.3333, 0.0605], ["N", 0.3333, 0.6667, 0.0605], ["N", 0.3333, 0.1667, 0.0605], ["N", 0.5, 0.5, 0.0605], ["N", 0.6667, 0.8333, 0.0605], ["N", 0.5, 0.0, 0.0605], ["N", 0.6667, 0.3333, 0.0605], ["N", 0.8333, 0.6667, 0.0605], ["N", 0.8333, 0.1667, 0.0605], ["Ga", 0.0, 0.5, 0.0971], ["Ga", 0.1667, 0.8333, 0.0971], ["Ga", 0.0, 0.0, 0.0971], ["Ga", 0.1667, 0.3333, 0.0971], ["Ga", 0.3333, 0.6667, 0.0971], ["Ga", 0.3333, 0.1667, 0.0971], ["Ga", 0.5, 0.5, 0.0971], ["Ga", 0.6667, 0.8333, 0.0971], ["Ga", 0.5, 0.0, 0.0971], ["Ga", 0.6667, 0.3333, 0.0971], ["Ga", 0.8333, 0.6667, 0.0971], ["Ga", 0.8333, 0.1667, 0.0971], ["N", 0.1667, 0.6667, 0.1091], ["N", 0.3333, 1.0, 0.1091], ["N", 0.1667, 0.1667, 0.1091], ["N", 0.3333, 0.5, 0.1091], ["N", 0.5, 0.8333, 0.1091], ["N", 0.5, 0.3333, 0.1091], ["N", 0.6667, 0.6667, 0.1091], ["N", 0.8333, 1.0, 0.1091], ["N", 0.6667, 0.1667, 0.1091], ["N", 0.8333, 0.5, 0.1091], ["N", 0.0, 0.8333, 0.1091], ["N", 1.0, 0.3333, 0.1091], ["Ga", 0.1667, 0.6667, 0.1457], ["Ga", 0.3333, 1.0, 0.1457], ["Ga", 0.1667, 0.1667, 0.1457], ["Ga", 0.3333, 0.5, 0.1457], ["Ga", 0.5, 0.8333, 0.1457], ["Ga", 0.5, 0.3333, 0.1457], ["Ga", 0.6667, 0.6667, 0.1457], ["Ga", 0.8333, 1.0, 0.1457], ["Ga", 0.6667, 0.1667, 0.1457], ["Ga", 0.8333, 0.5, 0.1457], ["Ga", 0.0, 0.8333, 0.1457], ["Ga", 1.0, 0.3333, 0.1457], ["N", 0.0, 0.5, 0.1576], ["N", 0.1667, 0.8333, 0.1576], ["N", 0.0, 0.0, 0.1576], ["N", 0.1667, 0.3333, 0.1576], ["N", 0.3333, 0.6667, 0.1576], ["N", 0.3333, 0.1667, 0.1576], ["N", 0.5, 0.5, 0.1576], ["N", 0.6667, 0.8333, 0.1576], ["N", 0.5, 0.0, 0.1576], ["N", 0.6667, 0.3333, 0.1576], ["N", 0.8333, 0.6667, 0.1576], ["N", 0.8333, 0.1667, 0.1576], ["Ga", 0.0, 0.5, 0.1942], ["Ga", 0.1667, 0.8333, 0.1942], ["Ga", 0.0, 0.0, 0.1942], ["Ga", 0.1667, 0.3333, 0.1942], ["Ga", 0.3333, 0.6667, 0.1942], ["Ga", 0.3333, 0.1667, 0.1942], ["Ga", 0.5, 0.5, 0.1942], ["Ga", 0.6667, 0.8333, 0.1942], ["Ga", 0.5, 0.0, 0.1942], ["Ga", 0.6667, 0.3333, 0.1942], ["Ga", 0.8333, 0.6667, 0.1942], ["Ga", 0.8333, 0.1667, 0.1942], ["N", 0.1667, 0.6667, 0.2062], ["N", 0.3333, 1.0, 0.2062], ["N", 0.1667, 0.1667, 0.2062], ["N", 0.3333, 0.5, 0.2062], ["N", 0.5, 0.8333, 0.2062], ["N", 0.5, 0.3333, 0.2062], ["N", 0.6667, 0.6667, 0.2062], ["N", 0.8333, 1.0, 0.2062], ["N", 0.6667, 0.1667, 0.2062], ["N", 0.8333, 0.5, 0.2062], ["N", 0.0, 0.8333, 0.2062], ["N", 1.0, 0.3333, 0.2062], ["H", 0.3333, 1.0, 0.2252], ["H", 0.1667, 0.1667, 0.2252], ["H", 0.3333, 0.5, 0.2252], ["H", 0.5, 0.8333, 0.2252], ["H", 0.6667, 0.6667, 0.2252], ["H", 0.6667, 0.1667, 0.2252], ["H", 0.8333, 0.5, 0.2252], ["H", 0.0, 0.8333, 0.2252], ["H", 1.0, 0.3333, 0.2252], ["O", 0.6067, 0.2679, 0.5597], ["O", 0.842, 0.1526, 0.5599], ["Zr", 0.8969, 0.1041, 0.8405], ["Sr", 1.0, 0.9398, 0.8016], ["O", 0.4609, 0.6133, 0.8126], ["Sr", 0.3537, 0.0504, 0.7995], ["O", 0.2683, 0.1004, 0.922], ["O", 0.0867, 0.1281, 0.835], ["Sr", 0.2137, 0.7066, 0.9009], ["O", 0.3424, 0.2299, 0.7213], ["O", 0.1673, 0.6232, 0.8576], ["O", 0.4494, 0.7155, 0.9054], ["Sr", 0.2054, 0.307, 0.7446], ["O", 0.4393, 0.8655, 0.8536], ["Sr", 0.0208, 0.3245, 0.5849], ["Zr", 0.48, 0.9215, 0.7494], ["Sr", 0.0139, 0.5456, 0.9529], ["O", 0.6825, 0.0623, 0.7456], ["Sr", 0.7226, 0.6875, 0.9443], ["O", 0.1211, 0.1315, 0.6658], ["Sr", 0.6255, 0.0651, 0.5787], ["O", 0.6829, 0.175, 0.6188], ["O", 0.9273, 0.1051, 0.8809], ["O", 0.6542, 0.8351, 0.5576], ["O", 0.7501, 0.9, 0.8478], ["O", 0.4978, 0.5003, 0.9608], ["O", 0.8769, 0.2152, 0.6708], ["Sr", 0.8173, 0.3723, 0.6492], ["O", 0.7798, 0.5905, 0.852], ["O", 0.6945, 0.8673, 0.9638], ["O", 0.3521, 0.0732, 0.8486], ["O", 0.3921, 0.8008, 0.7818], ["Zr", 0.1037, 0.0502, 0.6306], ["Zr", 0.8529, 0.6316, 0.7578], ["Sr", 0.783, 0.903, 0.7503], ["Sr", 0.6585, 0.5645, 0.8129], ["Sr", 0.4787, 0.845, 0.9456], ["O", 0.7927, 0.7413, 0.7804], ["O", 0.8093, 0.7185, 0.726], ["O", 0.396, 0.5399, 0.6068], ["Sr", 0.3602, 0.3259, 0.5874], ["O", 0.1602, 0.7866, 0.9373], ["Sr", 0.625, 0.9374, 0.8839], ["O", 0.3132, 0.1735, 0.6252], ["O", 0.4883, 0.3143, 0.8086], ["Zr", 0.0326, 0.2096, 0.6887], ["Sr", 0.6504, 0.0821, 0.6984], ["Sr", 0.7946, 0.2403, 0.7824], ["O", 0.4604, 0.0234, 0.9678], ["Sr", 0.2111, 0.1438, 0.8771], ["Sr", 0.8455, 0.8767, 0.5846], ["Sr", 0.8869, 0.8131, 0.8742], ["Zr", 0.4868, 0.6811, 0.5803], ["O", 0.5256, 0.7471, 0.746], ["Sr", 0.5841, 0.8937, 0.8152], ["Sr", 0.3142, 0.481, 0.9277], ["O", 0.0068, 0.1156, 0.6086], ["O", 0.6484, 0.0591, 0.9212], ["Sr", 0.8693, 0.0825, 0.9332], ["Sr", 0.5718, 0.6636, 0.6404], ["O", 0.1253, 0.8555, 0.8777], ["Sr", 0.5065, 0.2945, 0.757], ["Sr", 0.5944, 0.2378, 0.8394], ["O", 0.5354, 0.5517, 0.6803], ["Sr", 0.1153, 0.7299, 0.5806], ["Sr", 0.548, 0.192, 0.9373], ["Sr", 0.9451, 0.5395, 0.8363], ["O", 0.5183, 0.5311, 0.5609], ["O", 0.0941, 0.8699, 0.616], ["O", 0.1907, 0.3186, 0.5594], ["Zr", 0.2515, 0.863, 0.8504], ["O", 0.3977, 0.0405, 0.7564], ["O", 0.4294, 0.4545, 0.7647], ["O", 0.3411, 0.7096, 0.5613], ["O", 0.9319, 0.8907, 0.9231], ["Zr", 0.4114, 0.6142, 0.776], ["O", 0.2088, 0.9902, 0.5493], ["Sr", 0.4429, 0.6788, 0.7028], ["O", 0.8675, 0.2752, 0.8426], ["O", 0.28, 0.6225, 0.9642], ["Zr", 0.1194, 0.9368, 0.9383], ["O", 0.2053, 0.4868, 0.7751], ["O", 0.6025, 0.8397, 0.6053], ["O", 0.6401, 0.8779, 0.6731], ["O", 0.8912, 0.7144, 0.5591], ["O", 0.8473, 0.0585, 0.8022], ["O", 0.5925, 0.1086, 0.805], ["O", 0.7392, 0.3515, 0.9643], ["O", 0.0873, 0.4756, 0.918], ["Sr", 0.0438, 0.3616, 0.8797], ["Zr", 0.9097, 0.703, 0.6321], ["Sr", 0.4698, 0.1017, 0.6404], ["Sr", 0.7715, 0.0246, 0.6377], ["O", 0.9897, 0.4992, 0.5612], ["O", 0.5937, 0.2525, 0.6726], ["O", 0.9997, 0.2114, 0.9742], ["O", 0.9012, 0.6909, 0.9677], ["O", 0.9538, 0.0664, 0.715], ["Sr", 0.2736, 0.313, 0.807], ["Sr", 0.3717, 0.3038, 0.6805], ["Sr", 0.7675, 0.4882, 0.581], ["O", 0.4259, 0.8875, 0.7137], ["O", 0.8982, 0.8845, 0.6429], ["O", 0.1797, 0.1176, 0.7752], ["O", 0.8758, 0.5241, 0.7911], ["O", 0.2732, 0.3907, 0.8821], ["O", 0.8574, 0.614, 0.6651], ["Sr", 0.1915, 0.9914, 0.7362], ["O", 0.9479, 0.5606, 0.6144], ["O", 0.1469, 0.8256, 0.8181], ["Sr", 0.6974, 0.4945, 0.7008], ["O", 0.7414, 0.6469, 0.6111], ["Sr", 0.1372, 0.6619, 0.7854], ["Sr", 0.8321, 0.8376, 0.6876], ["Sr", 0.386, 0.6112, 0.8593], ["O", 0.0568, 0.758, 0.7552], ["O", 0.1892, 0.3833, 0.7003], ["O", 0.1545, 0.9986, 0.9768], ["O", 0.7414, 0.4383, 0.7419]]}, "definitions": "The barrier for holes is the channel's valence edge less the insulator's, and that for electrons is the insulator's conduction edge less the channel's. By our own rule, the glass's valence edge passes over one filled level for every 20 anions, which in oxides usually puts it 0.2 to 0.7 eV under the highest, and with nitrogen can put it further. Its conduction edge passes over up to as many empty levels that are spread over fewer than ten atoms.", "run_times": ["r²SCAN and HSE06 on the channel's crystal (4 atoms): 11 s on 16 vCPUs (Intel Xeon).", "melt, quench and vibrations of the glass with PET-MAD, 6 runs (99 atoms): 1,773 to 1,857 s each on 4 vCPUs (AMD EPYC).", "r²SCAN relaxation of the glass in the DFT code, 6 runs (99 atoms): 308 to 1,218 s each on 16 vCPUs (AMD EPYC, Intel Xeon).", "levels of the glass in the DFT code, once with HSE06 and twice with dielectric-dependent PBE0, 6 runs (99 atoms): 259 to 737 s each on 16 vCPUs (AMD EPYC, Intel Xeon).", "melt and quench of the insulator on the channel with PET-MAD, 10 runs (287 atoms): 1,394 to 1,712 s each on 16 vCPUs (AMD EPYC).", "r²SCAN relaxation of the stack in the DFT code, 10 runs (377 atoms): 481 to 1,239 s each on 16 vCPUs (AMD EPYC, Intel Xeon)."]}